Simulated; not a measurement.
{"formula": "NiPtZn6", "space_group": "Fmmm", "property": "electric field gradients and quadrupole couplings", "method": {"name": "r²SCAN", "program": "our DFT code", "known_error": "These runs use's own PAW data, which differ from the ground state's."}, "notes": ["The gradients are for atoms at rest. Vzz is the tensor's principal value of largest size. A coupling is the size of eQVzz/h, for the isotope's tabulated quadrupole moment Q (Stone, IAEA, INDC(NDS)-0833, 2021). A site's number counts its element's sites in the structure's order.", "Spin–orbit coupling is left out, which can move the gradients at and beside Pt. In our tests it moved some heavy elements' by next to nothing, and Bi's in Bi₂Se₃ by over half.", "We haven't compared a gradient at Pt with measurement, so the known error doesn't cover it."], "caution": "Some of these results are doubtful; see the notes after them.", "values": {"sites": {"Ni": {"Vzz_1e21_V_per_m2": -1.75, "asymmetry": 0.59, "isotope": "61Ni", "quadrupole_coupling_size_MHz": 6.87, "highest_NQR_line_MHz": 3.63}, "Pt": {"Vzz_1e21_V_per_m2": -11.6, "asymmetry": 0.16, "Vzz_axis": "along a (towards a neighbouring Ni)"}, "Zn1": {"Vzz_1e21_V_per_m2": -3.83, "asymmetry": 0.3, "isotope": "67Zn", "quadrupole_coupling_size_MHz": 11.3, "highest_NQR_line_MHz": 3.33}, "Zn2": {"Vzz_1e21_V_per_m2": -1.64, "asymmetry": 0.96, "isotope": "67Zn", "quadrupole_coupling_size_MHz": 4.82, "highest_NQR_line_MHz": 1.28}}}, "structure": {"cell": {"a": 5.468, "b": 7.383, "c": 10.656}, "sites": [["Ni", "4a", 0, 0, 0], ["Pt", "4b", 0, 0, 0.5], ["Zn", "8i", 0, 0, 0.2447], ["Zn", "16j", 0.25, 0.25, 0.1205]], "relaxed_in": "r²SCAN", "starting_structure": "a calculated one from the Alexandria database"}, "ground_state": {"method": "r²SCAN", "program": "our DFT code", "energy_above_hull_meV_per_atom": 86, "magnetic_order": "none"}, "notes_on_the_results": {"notes": ["By Löwdin's projections in our DFT code, Pt's d orbitals hold 9.36 electrons, and dxy + dx²−y² − (dxz + dyz)/2 − dz² is +0.03, with z along the axis of Vzz. These counts move charge from anions to cations, so they compare only between sites with like neighbours, and to about 0.03 electron. A positive imbalance makes Vzz more positive, but uneven p orbitals, which aren't counted, often outweigh it.", "The gradient at Pt is what is left of large parts that cancel.", "The gradient at Ni is less sure than the known error says. In our repeats of gradients over 0.3 × 10²¹ V/m² that passed our other checks, our DFT code's and VASP's sizes differed by over a quarter at 17 of 48 sites of Ni, against 4% of the sites of most other elements.", "At Ni, Zn1 and Zn2, a coarser mesh of k-points may change the gradient by up to a quarter, or by 0.04 × 10²¹ V/m² where it is small.", "Where the asymmetry is near 1, Vzz's sign and axis say little."]}, "run_times": {"this_property": ["Our DFT code, r²SCAN single point with electric field gradients (8 atoms, 3,888 k-points): 57 s on 4 vCPUs (Intel Xeon).", "Our DFT code, r²SCAN single point with electric field gradients on a coarser k-mesh as a check (8 atoms, 1,728 k-points): 35 s on 4 vCPUs (Intel Xeon).", "Our DFT code, r²SCAN single point (8 atoms, 972 k-points): 51 s on 4 vCPUs (Intel Xeon).", "Together these used 9.5 vCPU-minutes."]}}